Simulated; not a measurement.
{"property": "capture of carriers at a defect's level", "host": "α-Al₂O₃", "formula": "Al2O3", "space_group": "R-3c", "defect": "Mg on a site of Al next to Zr on a site of Al", "symbol": "Mg_Al–Zr_Al", "level": "(+1/0)", "series": ["Capture at the levels of Mg_Al–Zr_Al in α-Al₂O₃", "Capture at the (+1/0) level of Mg_Al in α-Al₂O₃, alone and with a neighbouring defect", "Capture at the (+1/0) level of Zr_Al in α-Al₂O₃, alone and with a neighbouring defect"], "method": "Every value is calculated by DFT, and not measured, in our plane-wave PAW DFT code. Each is under its method's name: the screened hybrid HSE06; DD-r²SCAN, which is r²SCAN with a share of 1/ε∞ = 0.322 of unscreened exact exchange; the middle-range hybrid HISS; or plain r²SCAN, whose gap is too narrow. The cell has 190 sites, on r²SCAN's lattice, with one mean-value k-point and smooth cutoffs centred on 510 eV (HSE06 and HISS) and 540 eV (DD-r²SCAN and r²SCAN). Each charge's start came from a search of many sites, shapes and spins in r²SCAN and HSE06, on an earlier build. HSE06 relaxed those starts. To find two states that a downhill path joins, one charge's structure is then given the other charge and relaxed. Each method relaxed both states at those spins, and followed each along the line through the minima, with closed shells kept unpolarised. Lower electronic states were searched for at both minima's structures, and not at the other points. The points take a looser SCF tolerance than the default, which moved a test's energy by under 0.2 meV. Where the carrier leaves its orbital on the defect, the difference of the two curves is extended as a straight line. Levels have Kumagai and Oba's correction (Phys. Rev. B 89, 195205), and count from that method's own band edges. The ions beyond the cell are added, as a second vibration that a point charge displaces, to the relaxation energies, Huang–Rhys factors, light, barriers and cross-sections. Cross-sections follow Alkauskas, Yan and Van de Walle (Phys. Rev. B 90, 075202), on each method's anharmonic curves. All take HSE06's electron–phonon coupling with the bands within 26 meV of the edge, uncorrected for the cell's charge, and a point charge's Sommerfeld factor at HSE06's harmonic mean mass. That analysis is by our own code. There is no spin–orbit coupling, dispersion term, vibrational entropy or narrowing of the gap by vibrations.", "lab_check": {"result": "This kind missed most of the marks that were set before it was compared with measurements. Only its levels passed. The figures are HSE06's, mostly for Si, Ge and GaN, and no gate oxide or silicon nitride was checked.", "levels": "Passed in HSE06 and DD-r²SCAN, and missed in the other two. 55 of 57 were found, and missed by 0.13 eV on average (10% of the gap), and by up to 0.67. DD-r²SCAN's missed by 0.13, HISS's by 0.18 and r²SCAN's by 0.28. Differences within a host missed by 0.14 eV, which is 90% of their mean size, though those over 0.2 eV had the right sign in 93% of pairs. The only three in oxides (Ga₂O₃ and ZnO) were all about 0.4 eV too shallow (34 to 71% of their depth). HSE06's gaps of GaN and AlN are 8% too narrow, and the other hybrids' 5 to 16% too wide. Oxides' gaps may be further off.", "relaxation_energies": "Missed. 20 were too large by 0.17 eV on average (53% of the measured mean), as an offset and not a factor, and the other hybrids' were larger still. In GaN about 0.07 eV of that comes from how the measured ones are defined. Changes within a host were good to 28%, and those over 0.1 eV had the right sign in 96% of pairs. Ten phonon energies were 37% too low, largely as they leave out the ions beyond the cell.", "light": "Missed. All 16 energies were too low, by 0.45 eV on average (17%; DD-r²SCAN's missed by 12% and HISS's by 11%) and by up to 1.3 in ZnO, though changes over 0.2 eV within a host all had the right sign. Ten widths in GaN were within 11% on average, but their order was unreliable.", "cross_sections": "Missed badly. 30 of 44 got a value. The 16 that release under three times their relaxation energy were off by a median factor of 10, and by up to 10⁵. The other 14 were off by a median factor of about 6,000, and by up to 10¹⁰ or more, nearly all too low, as were all 7 at attractive centres.", "barriers": "Missed. The cross-sections' own had a value for only 11, which missed by 0.02 eV on average, or as much as their size. Of the 16 classical barriers on the curves, 8 were under 0.1 eV, and the rest were 0.12 to 2.3 eV. So a high barrier or a small cross-section here doesn't show that the real capture is slow."}, "known_error": "A random sample, of 69 levels of 25 defects, was repeated in HSE06 in a cell about twice as large, at one k-point. In gaps over 2 eV the levels moved by 0.3% of the gap on average, the relaxation energies by 1.5% of their mean and the barriers by 5% of theirs. In narrower gaps those were 1.3%, 7% and 27%, the last mostly in a few cases. Cross-sections typically moved under twofold, but at worst by over 10⁵ (in Ge). By the later, fuller set of those repeats, about one in nine distances between the minima, and one in seven Huang–Rhys factors, moved by 10% or more. Searching 26 crossings in all coordinates changed their barriers by about 20% of their mean, and lowered 5 by over 0.1 eV. In a small cell, VASP's HSE06 repeated 172 sums of the two relaxation energies to 0.3% of their mean in the wider gaps, and to 0.5% in the narrower. In one more it ended in another electronic state, and was 55% higher. A barrier that rests on an extended curve is rough. Searching 61 defects again, with three times the random moves, found a lower state at 7 of their 183 stable charges (4%).", "definitions": "Q is the mass-weighted distance along the straight line from the higher charge's minimum (x = 0) to the lower's (x = 1). A charge's relaxation energy is its energy at the other's structure above its own minimum. Its phonon energy is from the cell's curvature along Q about that minimum, and its Huang–Rhys factor counts the phonons in its relaxation. A barrier on the curves is the least classical energy at which the two states meet, with the carrier at its band's edge. Tunnelling or a crossing off the line can make a real activation energy far lower, and a repulsive centre's field adds to it. Marcus's is (released − λ)²/4λ, for the mean relaxation energy λ, where the two are within twofold. A capture is inverted if it releases more than the final charge's relaxation energy. Light's energies are vertical ones, between the level and that band's edge. They're given where they lie in the gap and both charges keep the carrier on the defect, and don't show that it glows. A width is at half height, for a Gaussian. It takes one vibration along the line for all those in the cell, and so is narrower than they would give wherever soft and stiff ones both take part. A cross-section is for direct capture by many phonons alone, into one final structure, and is the coefficient over √(3kT/m), with the density-of-states mass. It leaves out capture through excited or hydrogen-like states, other vibrations, Auger capture and light, so a real one can be far larger. The carrier is taken to be in its band, though many oxides trap holes by themselves. A host's atom between the sites, with an empty site beside it, has sometimes just swung aside by about 1 Å, with its bonds whole. A small v is a vacancy.", "band_gap_eV": {"HSE06": 8.11, "DD-r²SCAN": 10.15, "HISS": 9.45, "r²SCAN": 7.15}, "level_above_valence_band_eV": {"HSE06": 0.39, "DD-r²SCAN": 1.37, "HISS": 0.82}, "distance_between_the_minima_u½Å": {"HSE06": 1.68, "DD-r²SCAN": 1.79, "HISS": 1.79}, "longest_move_of_an_atom_Å": {"HSE06": 0.2, "DD-r²SCAN": 0.16, "HISS": 0.16}, "part_of_each_relaxation_energy_from_ions_beyond_the_cell_eV": 0.39, "states": [{"charge": 1, "net_spin_μB": 1, "structure_in_HSE06": "One Mg lies on a 6-fold site of Al, with 6 O at 1.89 to 2.37 Å. One Zr lies on a 6-fold site of Al, with 6 O at 1.98 to 2.17 Å. Those two atoms are 2.86 Å apart.", "relaxation_is_a_rough_one_from_an_extended_curve_in": "HSE06, DD-r²SCAN and HISS", "relaxation_energy_eV": {"HSE06": 1.25, "DD-r²SCAN": 1.56, "HISS": 1.52}, "phonon_energy_meV": {"HSE06": 51, "DD-r²SCAN": 57, "HISS": 57}, "Huang_Rhys_factor": {"HSE06": 20.0, "DD-r²SCAN": 24.0, "HISS": 24.0}}, {"charge": 0, "net_spin_μB": 0, "structure_in_HSE06": "One Mg lies on a 6-fold site of Al, with 6 O at 1.90 to 2.14 Å. One Zr lies on a 6-fold site of Al, with 6 O at 1.95 to 2.17 Å. Those two atoms are 2.89 Å apart.", "relaxation_energy_eV": {"HSE06": 1.62, "DD-r²SCAN": 1.78, "HISS": 1.78}, "phonon_energy_meV": {"HSE06": 62, "DD-r²SCAN": 62, "HISS": 63}, "Huang_Rhys_factor": {"HSE06": 23.0, "DD-r²SCAN": 26.0, "HISS": 26.0}}], "electron_capture": {"reaction": "Mg_Al–Zr_Al(+1) + e⁻ → Mg_Al–Zr_Al(0)", "centre": "attractive", "energy_released_eV": {"HSE06": 7.73, "DD-r²SCAN": 8.78, "HISS": 8.62}, "barrier_on_the_curves_eV": {"HSE06": "over 2.5", "DD-r²SCAN": "over 2.5", "HISS": "over 2.5"}, "Marcus's_barrier_eV": {"HSE06": "over 2.5", "DD-r²SCAN": "over 2.5", "HISS": "over 2.5"}, "emitted_light_eV": {"HSE06": 6.11, "DD-r²SCAN": 7.01, "HISS": 6.84}, "its_width_at_0_K_eV": {"HSE06": 0.84, "DD-r²SCAN": 0.83, "HISS": 0.84}, "doubts_on_the_cross_section": "In HSE06 the capture releases over three times its relaxation energy, where one vibration gives far too little, and other routes usually take over. An attractive centre often captures much faster through its hydrogen-like states.", "direct_multiphonon_cross_section_at_300_K_cm²": {"HSE06": "under 1e-24", "DD-r²SCAN": "under 1e-24", "HISS": "under 1e-24"}, "in_HSE06": {"coupling_eV_per_u½Å": 0.014, "coupling_taken_at": "Mg_Al–Zr_Al(+1)", "Sommerfeld_factor_at_300_K": 10.0}}, "hole_capture": {"reaction": "Mg_Al–Zr_Al(0) + h⁺ → Mg_Al–Zr_Al(+1)", "centre": "neutral", "energy_released_eV": {"HSE06": 0.39, "DD-r²SCAN": 1.37, "HISS": 0.82}, "barrier_rests_on_an_extended_curve_in": "HSE06, DD-r²SCAN and HISS", "barrier_on_the_curves_eV": {"DD-r²SCAN": 0.01}, "Marcus's_barrier_eV": {"HSE06": 0.19, "DD-r²SCAN": 0.01, "HISS": 0.1}, "absorbed_light_that_frees_the_carrier_eV": {"HSE06": 2.01, "DD-r²SCAN": 3.14, "HISS": 2.61}, "direct_multiphonon_cross_section_at_300_K_cm²": {"HSE06": 9.5e-17, "DD-r²SCAN": 1.4e-14, "HISS": 1.1e-15}, "its_range_among_the_hybrids_in_decades": 2.2, "in_HSE06": {"coupling_eV_per_u½Å": 0.049, "coupling_taken_at": "Mg_Al–Zr_Al(+1)", "Sommerfeld_factor_at_300_K": 1.0, "coefficient_at_300_K_cm³_per_s": 7.5e-10, "cross_section_cm²": {"150 K": 5.5e-17, "450 K": 1.9e-16}, "its_activation_energy_near_300_K_eV": 0.04}}, "agreement_between_methods": {"the_level_lies": {"in the gap's lower half": "HSE06, DD-r²SCAN and HISS"}, "the_lower_barrier_on_the_curves_is": {"the hole's": "HSE06, DD-r²SCAN and HISS"}, "the_electron's_capture_is": {"inverted": "HSE06, DD-r²SCAN and HISS"}, "the_hole's_capture_is": {"not inverted": "HSE06, DD-r²SCAN and HISS"}, "range_of_λ_among_the_hybrids_as_percent_of_its_mean": 14}, "atoms_in_HSE06": {"orbital_that_takes_the_carrier": "By Löwdin's projections at x = 0.5 and one k-point, which can make like atoms differ, it has 47% on O10 (mostly p) and 24% on O12 (mostly p), and 9% on the half of the atoms that is furthest from the defect.", "bonds_and_near_distances_that_change_most_Å_from_+1_to_0": ["O10–Mg1 2.367 → 2.069", "O10–O12 2.37 → 2.66", "Al4–O12 2.074 → 1.952", "Al2–O10 1.941 → 1.842", "Al3–O13 1.863 → 1.957", "Al1–O10 2.023 → 1.932", "Al2–O11 1.912 → 2.002"], "columns": "atom | place at x = 0, in Å from the defect's middle | move to x = 1, in Å | moments at x = 0 and 1, in μB | Bader charges likewise", "nearest_atoms": ["Mg1 | -0.01 -1.37 0.40 | 0.03 -0.07 -0.07 | 0.01 0.00 | 1.74 1.74", "Zr1 | 0.01 1.37 -0.40 | -0.02 -0.01 0.02 | 0.00 0.00 | 2.70 2.70", "O1 | -0.98 -2.84 1.09 | -0.03 0.01 0.03 | 0.01 0.00 | -1.71 -1.72", "O2 | 1.78 -1.48 1.09 | 0.00 0.02 0.02 | 0.01 0.00 | -1.71 -1.72", "O3 | -0.77 0.23 1.17 | 0.01 -0.03 0.00 | 0.00 0.00 | -1.61 -1.61", "O4 | 0.85 -0.24 -1.17 | 0.01 0.06 -0.01 | 0.01 0.00 | -1.57 -1.56", "O5 | -1.82 1.51 -1.13 | -0.01 0.01 0.00 | 0.00 0.00 | -1.59 -1.60", "O6 | 1.00 2.94 -1.12 | 0.00 -0.01 0.00 | 0.00 0.00 | -1.59 -1.60", "O7 | -1.44 -1.36 -1.15 | -0.04 0.04 0.01 | 0.02 0.00 | -1.70 -1.72", "O8 | 1.52 1.45 1.11 | 0.00 0.01 0.01 | 0.00 0.00 | -1.63 -1.64", "O9 | -0.78 2.74 1.10 | -0.01 0.00 0.01 | 0.00 0.00 | -1.65 -1.65", "O10 | 0.87 -2.77 -1.30 | -0.10 0.10 0.15 | 0.56 0.00 | -1.21 -1.72", "Al1 | 0.00 -1.36 -2.46 | 0.03 -0.03 0.07 | 0.01 0.00 | 2.59 2.59", "Al2 | 2.47 -2.72 -0.20 | -0.09 0.02 -0.05 | 0.01 0.00 | 2.59 2.59", "Al3 | -0.07 -4.20 -1.97 | 0.07 0.10 0.03 | 0.01 0.00 | 2.59 2.59", "O11 | 3.89 -2.73 1.07 | -0.01 -0.01 -0.01 | 0.00 0.00 | -1.72 -1.72", "O12 | 1.48 -4.04 -3.21 | -0.01 -0.06 -0.08 | 0.27 0.00 | -1.49 -1.73", "O13 | -0.74 -5.35 -3.27 | 0.01 0.00 0.01 | 0.00 0.00 | -1.73 -1.73", "Al4 | -0.04 -4.06 -4.62 | 0.04 -0.02 0.04 | 0.00 0.00 | 2.59 2.59"]}, "curves_in_HSE06": {"columns": "x | Q in u½Å | the cell's energy in eV above its own minimum, of Mg_Al–Zr_Al(+1) | of Mg_Al–Zr_Al(0). Brackets mark a point that the curve leaves out, as one charge's electrons are changing their state there or before it, and a dash one that wasn't obtained.", "points": ["-1.59 | -2.68 | 2.618 | 8.245", "-1.19 | -2.00 | 1.412 | 5.833", "-0.79 | -1.34 | 0.612 | 3.909", "-0.41 | -0.69 | 0.158 | 2.420", "0.00 | 0.00 | 0.000 | 1.228", "0.25 | 0.42 | 0.053 | 0.697", "0.50 | 0.84 | 0.198 | 0.313", "0.75 | 1.26 | (0.377) | 0.080", "1.00 | 1.68 | (0.472) | 0.000", "1.33 | 2.24 | (0.637) | 0.148", "1.67 | 2.80 | (1.091) | 0.615", "1.99 | 3.35 | (1.879) | 1.423", "2.31 | 3.89 | (3.067) | 2.635"]}, "host_crystal": {"primitive_cell_Å": ["-4.7596 0.0000 0.0000", "2.3798 -4.1219 0.0000", "-2.3798 1.3740 4.3321"], "supercell_matrix": [[-2, -3, -1], [0, 2, -1], [3, 0, -1]], "nearest_image_Å": 12.7, "means_over_directions_in_r²SCAN": {"optical_permittivity": 3.1, "static_permittivity": 10.1, "mean_longitudinal_optical_phonon_meV": 108}, "masses_of_one_band_and_valley_in_HSE06": {"electron": {"density_of_states": 0.38, "harmonic_mean": 0.38}, "hole": {"density_of_states": 2.1, "harmonic_mean": 0.9}}}, "notes_on_the_results": {"notes_with_values_in_HSE06_unless_they_name_another_method": ["In r²SCAN a carrier spread over the cell on relaxing, so there are no values."]}, "run_times": ["HSE06 relaxation and search for lower electronic states in our DFT code, 3 runs (190 atoms): 18 to 27 s each on one H100.", "HSE06 in our DFT code: both charges' relaxations, the points of both curves, and the searches for lower electronic states (190 atoms): 161 s on one H100.", "HSE06 relaxation of the perfect supercell, and band edges in the primitive cell, in our DFT code (190 atoms): 22 s on one H200.", "HSE06 electron–phonon couplings with the band edges in our DFT code (190 atoms): 80 s on one H100.", "DD-r²SCAN in our DFT code: both charges' relaxations, the points of both curves, and the searches for lower electronic states (190 atoms): 256 s on one H100.", "DD-r²SCAN relaxation of the perfect supercell, and band edges in the primitive cell, in our DFT code (190 atoms): 14 s on one H200.", "HISS in our DFT code: both charges' relaxations, the points of both curves, and the searches for lower electronic states (190 atoms): 292 s on one H100.", "HISS relaxation of the perfect supercell, and band edges in the primitive cell, in our DFT code (190 atoms): 28 s on one H200.", "r²SCAN in our DFT code: both charges' relaxations, the points of both curves, and the searches for lower electronic states (190 atoms): 470 s on 32 vCPUs (Intel Xeon 6975P-C).", "r²SCAN relaxation of the perfect supercell, and band edges in the primitive cell, in our DFT code (190 atoms): 12 s on 32 vCPUs (AMD EPYC)."]}